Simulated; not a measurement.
{"formula": "CdGeP2", "space_group": "I-42d", "property": "the electronic and static permittivities, Born charges and optical vibrations at Γ", "method": {"name": "the dielectric response, starting from the crystal as relaxed in PBE+D3", "program": "our DFT code", "run_in": "PBE+D3", "as_run": ["Our DFT code calculated the response to a field and the vibrations at Γ by perturbation theory in PBE+D3, for the relaxed crystal. The k-mesh may be coarse for the vibrations. It wasn't refined further, since a small error in their forces would change the static permittivity by under 4%."], "by_quantity": ["birefringence: PBE+D3, of the electrons alone, at long wavelengths; in size", "refractive index: PBE+D3, of the electrons alone, at long wavelengths"], "in_general": "Perturbation theory gives the electronic permittivity and, except in most magnets, the Born charges. Where it can't take the ground state's functional, another stands in. Harmonic vibrations give the ions' part. Against measurements, r²SCAN's electronic permittivity was typically 5% off (HSE06's 2%), at worst 31% high or 66% low, and the top frequency 3%. Across 120 crystals, r²SCAN's static permittivity was typically 4% off below 20, and 21% above. Our DFT code gives the electrons' response and force constants. A repeat uses VASP. Our own scripts take slopes where runs give only forces or Berry phases, impose symmetry and sum rules, find the modes, and apply Gonze and Lee's formulas.", "caveats": ["In our tests r²SCAN's ε∞ was 7% above measurement in GaAs, but 29% in Cu₂O, whose band edge has d states."]}, "caution": "Some of these results are doubtful; see the notes after them.", "structure": {"cell": {"a": 5.736, "c": 10.813}, "sites": [["Cd", "4a", 0, 0, 0], ["Ge", "4b", 0, 0, 0.5], ["P", "8d", 0.2811, 0.25, 0.125]], "relaxed_in": "PBE+D3", "starting_structure": "a measured one from the Crystallography Open Database"}, "values": {"electronic_permittivity": 12.39, "static_permittivity": 14.7, "refractive_index": 3.52, "birefringence": 0.04, "lowest_optical_vibration_at_Γ_in_cm⁻¹": 58, "highest_vibration_at_Γ_without_the_longitudinal_shift_in_cm⁻¹": 383, "highest_vibration_at_Γ_with_the_longitudinal_shift_in_cm⁻¹": 391}, "notes_on_the_results": {"notes": ["Our DFT code calculated the response to a field and the vibrations at Γ by perturbation theory in PBE+D3, for the relaxed crystal. The k-mesh may be coarse for the vibrations. It wasn't refined further, since a small error in their forces would change the static permittivity by under 4%.", "Electronic permittivity ε∞, with the ions held: 12.30 in the plane of a and b and 12.58 along c, with a mean of 12.39. Well below the gap and above the vibrations, the mean gives a refractive index of 3.520, and the birefringence is 0.040, with the higher index for a field along c. In PBE+D3, whose gaps are usually too narrow, the least direct gap is only 0.86 eV, so the index and the figures that follow from it may be too large. In our tests r²SCAN's ε∞ was 7% above measurement in GaAs, but 29% in Cu₂O, whose band edge has d states.", "Born charges in e, as means over directions: Cd +1.95 (principal values +1.68, +2.09 and +2.09), Ge +2.28, P −2.12 (principal values −2.34, −2.08 and −1.93).", "Static permittivity, with the ions free and the cell held: 14.6 in the plane of a and b and 14.7 along c, with a mean of 14.7. Of the 2.27 that the ions add to the mean, 0.65 comes from the vibration at 345 cm⁻¹ (kinetic energy 69% P and 28% Ge), 0.54 from that at 287 cm⁻¹ (82% P and 11% Cd) and 0.32 from that at 286 cm⁻¹ (85% P and 15% Cd). The lowest vibration that adds 0.1 or more is at 115 cm⁻¹ (55% Ge, 28% Cd and 18% P), and adds 0.10. The polar vibrations' mean frequency, weighted by what each adds and taken over inverse squares, is 263 cm⁻¹. That leaves out those under 115 cm⁻¹, which together add only 0.03.", "Optical vibrations at Γ, without the longitudinal shift, in cm⁻¹: 58* (×2), 82, 84*, 115* (×2), 178* (×2), 218, 286* (×2), 287*, 295, 312, 345, 345* (×2), 363, 371* (×2), 383*. Those marked * are infrared-active. The lowest one's kinetic energy is 77% Cd and 16% P, and the highest one's 80% P and 20% Ge. With the field that a long polar wave brings, the highest frequency in any direction is 391 cm⁻¹."], "on_the_method": {"caveats": ["In PBE+D3, whose gaps are usually too narrow, the least direct gap is only 0.86 eV, so the index and the figures that follow from it may be too large."]}}, "run_times": {"this_calculation": ["Our DFT code, PBE+D3 DFPT Γ-point phonons, permittivity and Born charges with their ground state (8 atoms, 147 k-points, 256-point k-mesh for the field's response in a reduced basis): 65 s on 16 vCPUs (AMD EPYC).", "Our DFT code, PBE+D3 DFPT permittivity and Born charges with their ground state (8 atoms, 600 k-points, 3,960-point k-mesh for the field's response in a reduced basis): 13 min on 32 vCPUs (Intel Xeon).", "Together these used 7.3 vCPU-hours."]}}